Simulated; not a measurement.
{"formula": "AuCrS2", "space_group": "R-3m", "property": "refractive index and optical absorption", "method": {"name": "r²SCAN by independent particles, moved to HSE06's gap, without excitons, local fields, phonons or spin–orbit coupling", "program": "dft", "known_error": "We have no test on magnets, and in our tests on 54 other crystals with direct gaps over 1.2 eV, it missed the refractive index measured below the gap by 3% on average."}, "notes": ["In a magnet one shift for all transitions is crude, and those within an ion's own shell, which colour many such crystals, are missing. If p, d or f levels of Au form a band edge, spin–orbit coupling mixes them, which can brighten a weak or forbidden transition, though not one that parity forbids, and can shrink the spread between polarisations.", "Spin–orbit coupling, which is left out, narrows the band gap by an estimated 0.13 eV, and may move the onsets by as much.", "HSE06 can open a false gap in a magnetic chalcogenide, pnictide or intermetallic compound of V, Cr, Fe, Co or Ni that is really a metal, or make a real gap far too wide: in one of our tests three times the measured one.", "The onsets share the error of HSE06's gap. In our tests on 44 magnetic insulators of 3d metals, HSE06 missed the measured gap, mostly an edge of absorption, by 0.7 eV on average, and was usually too wide.", "The remaining notes are on the crystal's structure and ground state.", "With spin–orbit coupling a gap in r²SCAN is usually too narrow, so it needn't be nearer the real one than the gap without.", "r²SCAN can choose the wrong magnetic order, or give one to a crystal that really has none."], "caution": "Some of these results are doubtful; see the notes after them.", "structure": {"cell": {"a": 3.539, "c": 21.336}, "sites": [["Au", "3a", 0, 0, 0], ["Cr", "3b", 0, 0, 0.5], ["S", "6c", 0, 0, 0.1077]], "relaxed_in": "r²SCAN", "starting_structure": "a measured one from the Crystallography Open Database"}, "values": {"refractive_index_at_long_wavelengths": 2.91, "electronic_permittivity": 8.48, "refractive_index_at_589_nm": 3.25, "refractive_index_at_589_nm_by_polarisation": {"across c": 3.18, "along c": 3.39}, "birefringence_at_long_wavelengths": 0.228, "birefringence_at_589_nm": 0.205, "abbe_number": null, "onset_of_direct_absorption_at_1_per_μm_eV": 2.66, "onset_above_band_gap_eV": 0.8, "onset_of_direct_absorption_at_10_per_μm_eV": 2.79, "direct_absorption_at_589_nm_per_μm": 0, "efficiency_of_an_ideal_solar_cell_0.5_μm_thick_by_direct_absorption_percent": 6.3}, "ground_state": {"method": "r²SCAN", "program": "dft", "energy_above_hull_meV_per_atom": 0, "magnetic_order": "antiferromagnetic"}, "notes_on_the_results": {"notes": ["Every transition is moved up by 0.82 eV, which makes the least direct gap 2.64 eV, as in HSE06. The band gap in HSE06 is 1.86 eV, and without phonons nothing is absorbed between the two.", "The transition across r²SCAN's least direct gap is weak: its Kane energy 2|p|²/m is 0.55 eV, as a mean over polarisations (0.82 across c and 0.00 along c). That is summed over the 2 transitions within about 0.03 eV of the lowest. The first transition at that point whose mean Kane energy is 1 eV or more lies 0.16 eV higher.", "Some polarisation reaches 1 per μm at 2.65 eV, and at 2.77 eV all of them do, a spread of 0.13 eV. By axis, it is first reached at 2.65 eV across c and 2.77 eV along c.", "Up to 10 eV, the mean ε₂, smoothed, has peaks of 11 at 3.5 eV, 11 at 4.9 eV and 11 at 5.5 eV.", "The mean index rises by 0.4333 from 656 to 486 nm, for an Abbe number of 5.2, which doesn't count, since the crystal absorbs at or near those wavelengths.", "Sunlight (AM1.5G) offers 18.0 mA/cm² above the band gap of 1.86 eV, of which a film 500 nm thick on a mirror, with no reflection at its front, absorbs 4.5. With only the radiative loss of a perfect absorber with that gap, a film's efficiency would be 6.3%. That counts only direct absorption. With so indirect a gap a real film also absorbs with a phonon's help, as silicon does, and could be far more efficient.", "The remaining notes are on the crystal's structure and ground state.", "Without a U, the gap in r²SCAN of a compound with moments on an open d shell can be several times too narrow."]}, "run_times": {"this_property": ["HSE06 single point with band energies (8 atoms, 49 k-points, bands at 3 k-points, spin-polarised): 59 s on 16 vCPUs (Intel Xeon).", "r²SCAN single point with independent-particle optics, 2 runs (8 atoms, 800 k-points, spin-polarised): 18 s (1 k-point for the optics, 24 empty bands) and 2.0 min (41 empty bands) on 16 vCPUs.", "Together these used 53 vCPU-minutes."]}}